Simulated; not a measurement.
{"title": "The resistivity that dilute Ta adds to CoSi2", "method": "Plane-wave PAW DFT in our DFT code, at 570 eV with a Fermi–Dirac smearing of 0.1 eV. In a small cell of 81 sites, r²SCAN relaxed each defect from one or more shaken starts with no symmetry, and the lowest end was searched for lower electronic and magnetic states in each functional but LAK, which is run without spin, and only where r²SCAN finds no moment. A moment that gains under 0.01 eV is dropped. That form, and up to two within 0.2 eV of it, were then relaxed with their symmetry held in a large cell of 192 sites at the crystal's own lattice, which chose between them. The resistivity is that of a lone defect in the infinite metal, to all orders in the large cell's self-consistent potential (on 4×4×4 k-points), and is averaged over its equivalent sites and orientations. One at.% is one defect for each 100 of the crystal's atoms. At the Co site, a separate search in that small cell began with the guest in holes beside the empty site, or in the place of an unlike neighbour that had moved onto it. A few of its lowest new ends were further starts, and were ranked in the large cell too. One is taken if it's lower by about 0.02 eV or more. At the Co site, a lower form of another sort, with the guest well off that site or a host atom off its own, is given separately, as a pair. Its gain is from the final runs, while the energies of the next lowest ends are the relaxations', so the two can differ. PBEsol, RPBE and LAK take the same structure, scaled to their own volume of the crystal. It's the cold, dilute limit, with no phonons, clusters or Kondo effect, and with no spin–orbit coupling unless that is named.", "our tests": "In our r²SCAN tests on about ten symmetric defects in six good metals, a denser mesh or a smearing of 0.04 eV changed the resistivity by at most 2%, and a cell of half the size by at most 4% (or 5% for one very weak scatterer). On 28 impurities' places, about twice as many fresh starts of the same kinds found nothing lower by more than about 0.01 eV, but other kinds of start often did. The functionals' spread is no bound on the error. Every guest between the sites also had a separate search, which began with it in a host atom's place. That found a lower form for about one in twelve, all in compounds, and their records give that form or tell of it. About half of all the guests between the sites also had a wider search in VASP, which led to a form lower than ours for about 4% of them, so some of the rest probably have one too. Where H, B, C, N, O, F, P, S, Cl or Ar stands for a host atom, it was also searched from farther off that site. That found a lower form or pair at about one site in five, as their records say. Other guests had that search only in a few roomy hosts. About 600 of the searched sites also had a wider search in VASP, which led to a still lower form or pair at about 4% of them, so some of the rest probably have one too.", "lab check": "This method passed its lab check on elemental metals. The main method differed from the measured residual resistivities of 67 solutes and vacancies, in 12 elemental metals, by 30% on average, where our limit for passing is 35%. The 6 vacancies were off by a factor of 1.6 on average (5 too high), and the 12 solutes in cobalt by a factor of 1.6 on average (11 too low). The worst was a magnetic solute, too low by a factor of 4.9 in r²SCAN, but within a quarter in three other functionals. The main method differed from 6 less certain values, among them Ru's only two, by a factor of 2.3 on average. We found no measurement for Rh, Ir or a compound.", "host": {"formula": "CoSi2", "structure": "fluorite", "space group": "Fm-3m (225)", "a, b and c in r²SCAN, Å": [5.316, 5.316, 5.316]}, "defects": [{"defect": "Ta between the sites", "the added resistivity in the dilute limit, in µΩ·cm per at.%, as a mean over directions": {"r²SCAN": 8.31, "PBEsol": 8.61, "RPBE": 8.37, "LAK": 7.81}, "the methods' range, as % of their mean": 10, "that resistivity from the small cell, in r²SCAN": {"relaxed": 8.31, "relaxed, with spin–orbit coupling": 8.37}, "the relaxed defect, in r²SCAN": {"nearest atoms' distances from it, Å (and those of their sites in the perfect crystal)": ["8 Si at 2.52 (2.30)", "6 Co at 2.63 (2.66)"], "largest move of a host atom, Å": 0.21, "swelling of the crystal at a fixed number of sites, Å³, from the stress": 17.8, "Bader charge, e": 1.09, "host atoms' median Bader charges, e": {"Co": -1.17, "Si": 0.58}}, "search": {"starts": 1}}, {"defect": "Ta off the middle of the Co site", "the added resistivity in the dilute limit, in µΩ·cm per at.%, as a mean over directions": {"r²SCAN": 18.7, "PBEsol": 18.3, "RPBE": 18.4, "LAK": 19.0}, "the methods' range, as % of their mean": 4, "that resistivity from the small cell, in r²SCAN": {"relaxed": 20.2, "with the host's atoms left on their sites": 20.6, "relaxed, with spin–orbit coupling": 20.3}, "the relaxed defect, in r²SCAN": {"nearest atoms' distances from it, Å (and those of their sites in the perfect crystal)": ["4 Si at 2.43 (1.94)", "4 Si at 2.75 (2.87)"], "largest move of a host atom, Å": 0.49, "distance from the site's middle, Å": 0.84, "swelling of the crystal at a fixed number of sites, Å³, from the stress": 12.8, "Bader charge, e": 0.71, "host atoms' median Bader charges, e": {"Co": -1.17, "Si": 0.58}}, "search": {"starts": 1}, "doubts": ["Some of these results are doubtful; see the notes after them."], "notes_on_the_results": {"doubts": ["In r²SCAN it's only metastable, since the same atoms are 0.46 eV lower as a pair: Ta in a hole 2.6 Å from a vacancy on the Co site."]}}, {"defect": "Ta on the Si site", "the added resistivity in the dilute limit, in µΩ·cm per at.%, as a mean over directions": {"r²SCAN": 11.0, "PBEsol": 11.3, "RPBE": 10.7, "LAK": 10.4}, "the methods' range, as % of their mean": 8, "that resistivity from the small cell, in r²SCAN": {"relaxed": 11.1, "with the host's atoms left on their sites": 10.0, "relaxed, with spin–orbit coupling": 11.1}, "the relaxed defect, in r²SCAN": {"nearest atoms' distances from it, Å (and those of their sites in the perfect crystal)": ["4 Co at 2.36 (2.30)", "6 Si at 2.71 (2.66)"], "largest move of a host atom, Å": 0.06, "swelling of the crystal at a fixed number of sites, Å³, from the stress": 9.0, "Bader charge, e": 1.37, "host atoms' median Bader charges, e": {"Co": -1.16, "Si": 0.58}}, "search": {"starts": 1}}], "lower pairs": [{"defect": "Ta in a hole 2.6 Å from a vacancy on the Co site", "the added resistivity in the dilute limit, in µΩ·cm per at.%, as a mean over directions": {"r²SCAN": 18.7, "PBEsol": 18.6, "RPBE": 18.8, "LAK": 19.1}, "the methods' range, as % of their mean": 3, "its energy less that of Ta off the middle of the Co site, which has the same atoms, eV": {"r²SCAN": -0.46, "PBEsol": -0.47, "RPBE": -0.38}, "that resistivity from the small cell, in r²SCAN": {"relaxed": 18.6, "with the host's atoms left on their sites": 20.8, "relaxed, with spin–orbit coupling": 18.7}, "the relaxed defect, in r²SCAN": {"nearest atoms' distances from it, Å (and those of their sites in the perfect crystal)": ["4 Si at 2.49 (2.30)", "4 Si at 2.51 (2.31)", "1 Co at 2.62 (2.66)", "4 Co at 2.64 (2.66)"], "largest move of a host atom, Å": 0.2, "distance from the site's middle, Å": 2.65, "swelling of the crystal at a fixed number of sites, Å³, from the stress": 15.3, "Bader charge, e": 0.97, "host atoms' median Bader charges, e": {"Co": -1.17, "Si": 0.58}}, "search": {"starts": 3, "of which ended in this form": 1, "next lowest ends, in r²SCAN": [{"eV higher, in the large cell": 0.06, "nearest atoms": {"Co": 3, "Si": 7}, "shortest distance, Å": 2.35}, {"eV higher, in the large cell": 0.44, "nearest atoms": {"Si": 8}, "shortest distance, Å": 2.43}]}, "doubts": ["Some of these results are doubtful; see the notes after them."], "notes_on_the_results": {"doubts": ["In r²SCAN it lies 0.2 eV above two separate defects, Ta on the Si site and Si on the Co site, so it's probably only metastable against parting into those."]}}], "where it sits": {"about": "Each place's energy over the lowest one's, in eV, with any host atom that it replaces returned to the crystal. Vibrations are left out, and this doesn't say how much dissolves. The energies depend on the host's chemical potentials, and are given at the two outer bounds, where one of its own point defects costs nothing. A compound that forms a second phase first can stop an eV or more short of either. A functional is left out if those defects lack it, or if in it they would form by themselves. A place that is lowest at both bounds is lowest at any composition, and otherwise these don't settle it.", "at the bound that is rich in Co": {"between the sites": {"r²SCAN": 0.0, "PBEsol": 0.0, "RPBE": 0.06}, "off the middle of the Co site": {"r²SCAN": 2.05, "PBEsol": 1.93, "RPBE": 1.95}, "on the Si site": {"r²SCAN": 0.03, "PBEsol": 0.11, "RPBE": 0.0}, "in a hole 2.6 Å from a vacancy on the Co site": {"r²SCAN": 1.59, "PBEsol": 1.46, "RPBE": 1.57}}, "at the bound that is rich in Si": {"between the sites": {"r²SCAN": 0.0, "PBEsol": 0.0, "RPBE": 0.0}, "off the middle of the Co site": {"r²SCAN": 1.11, "PBEsol": 1.08, "RPBE": 0.99}, "on the Si site": {"r²SCAN": 0.5, "PBEsol": 0.53, "RPBE": 0.39}, "in a hole 2.6 Å from a vacancy on the Co site": {"r²SCAN": 0.65, "PBEsol": 0.61, "RPBE": 0.61}}, "halfway between those": {"between the sites": {"r²SCAN": 0.0, "PBEsol": 0.0, "RPBE": 0.0}, "off the middle of the Co site": {"r²SCAN": 1.58, "PBEsol": 1.51, "RPBE": 1.44}, "on the Si site": {"r²SCAN": 0.26, "PBEsol": 0.32, "RPBE": 0.17}, "in a hole 2.6 Å from a vacancy on the Co site": {"r²SCAN": 1.12, "PBEsol": 1.04, "RPBE": 1.06}}}, "series": ["The resistivity of Ta between the sites in conductors for wiring", "The resistivity of foreign atoms between the sites of CoSi2", "The resistivity of Ta in place of an atom in conductors for wiring", "The resistivity of foreign atoms on the Co site of CoSi2", "The resistivity of foreign atoms on the Si site of CoSi2", "The resistivity of Ta paired with a vacancy or a displaced atom in conductors for wiring"], "structures, in r²SCAN": {"crystal": {"primitive vectors, Å": [[0.0, 2.658, 2.658], [2.658, 0.0, 2.658], [2.658, 2.658, 0.0]], "atoms, Å": ["Co 0 0 0", "Si 1.329 1.329 1.329", "Si 3.987 3.987 3.987"], "supercell, in primitive vectors": [[4, 0, 0], [0, 4, 0], [0, 0, 4]]}, "Ta between the sites": {"place in the crystal, Å": [2.658, 2.658, 2.658], "nearest atoms, from there": ["Ta 0 0 0", "Si -1.453 -1.453 -1.453", "Si 1.453 1.453 1.453", "Si 1.453 1.453 -1.453", "Si -1.453 -1.453 1.453", "Si 1.453 -1.453 1.453", "Si -1.453 1.453 -1.453", "Si -1.453 1.453 1.453", "Si 1.453 -1.453 -1.453", "Co 0 0 -2.628", "Co 0 -2.628 0", "Co 2.628 0 0", "Co -2.628 0 0", "Co 0 2.628 0", "Co 0 0 2.628"]}, "Ta off the middle of the Co site": {"place in the crystal, Å": [0.0, 0.0, 0.0], "nearest atoms, from there": ["Ta 0 0.839 0", "Si -1.321 -1.176 1.321", "Si 1.321 -1.176 -1.321", "Si 1.321 -1.176 1.321", "Si -1.321 -1.176 -1.321", "Si 1.667 1.43 1.667", "Si -1.667 1.43 -1.667", "Si -1.667 1.43 1.667", "Si 1.667 1.43 -1.667", "Co -2.622 -2.563 0", "Co 0 -2.563 2.622", "Co 0 -2.563 -2.622", "Co 2.622 -2.563 0", "Co 2.617 2.579 0", "Co 0 2.579 -2.617", "Co 0 2.579 2.617", "Co -2.617 2.579 0", "Co 2.78 -0.032 2.78", "Co -2.78 -0.032 -2.78", "Co -2.78 -0.032 2.78", "Co 2.78 -0.032 -2.78", "Si 1.321 -3.934 -1.321", "Si -1.321 -3.934 1.321", "Si -1.321 -3.934 -1.321", "Si 1.321 -3.934 1.321"]}, "Ta on the Si site": {"place in the crystal, Å": [1.329, 1.329, 1.329], "nearest atoms, from there": ["Ta 0 0 0", "Co -1.364 -1.364 -1.364", "Co 1.364 1.364 -1.364", "Co 1.364 -1.364 1.364", "Co -1.364 1.364 1.364", "Si 0 0 2.711", "Si 0 2.711 0", "Si -2.711 0 0", "Si 2.711 0 0", "Si 0 -2.711 0", "Si 0 0 -2.711", "Si 2.669 2.669 0.002", "Si -2.669 -2.669 0.002", "Si 2.669 0.002 2.669", "Si -0.002 -2.669 2.669", "Si -2.669 0.002 -2.669", "Si -0.002 2.669 -2.669", "Si 0.002 2.669 2.669", "Si -2.669 -0.002 2.669", "Si -2.669 2.669 -0.002", "Si 0.002 -2.669 -2.669", "Si 2.669 -0.002 -2.669", "Si 2.669 -2.669 -0.002"]}, "Ta in a hole 2.6 Å from a vacancy on the Co site": {"place of the site that lost its atom, Å": [0.0, 0.0, 0.0], "nearest atoms, from there": ["Si 1.34 1.323 1.323", "Si 1.34 -1.323 -1.323", "Si 1.34 -1.323 1.323", "Si 1.34 1.323 -1.323", "Si -1.233 -1.45 1.45", "Si -1.233 1.45 -1.45", "Si -1.233 1.45 1.45", "Si -1.233 -1.45 -1.45", "Ta -2.652 0 0", "Co 2.632 2.632 0", "Co 2.632 0 2.632", "Co 2.632 0 -2.632", "Co 2.632 -2.632 0", "Co -2.642 -2.637 0", "Co -2.642 0 -2.637", "Co -2.642 0 2.637", "Co -2.642 2.637 0", "Co 0.035 -2.667 2.667", "Co 0.035 2.667 -2.667", "Co 0.035 2.667 2.667", "Co 0.035 -2.667 -2.667", "Si 4.002 -1.332 -1.332", "Si 4.002 1.332 1.332", "Si 4.002 1.332 -1.332", "Si 4.002 -1.332 1.332", "Si -4.099 1.45 -1.45", "Si -4.099 -1.45 1.45", "Si -4.099 -1.45 -1.45", "Si -4.099 1.45 1.45", "Co -5.274 0 0"]}}, "run_times": ["r²SCAN relaxation of the perfect crystal in our DFT code (3 atoms): 4 s on 8 vCPUs (AMD EPYC).", "r²SCAN relaxations from several starts, without symmetry, in our DFT code, 5 runs (81 to 82 atoms): 298 to 1,082 s each on 16 vCPUs (AMD EPYC, AMD EPYC 9R45, Intel Xeon 6975P-C, Intel Xeon Platinum 8488C).", "r²SCAN search for lower electronic states in our DFT code, 4 runs (81 to 82 atoms): 279 to 717 s each on 16 vCPUs (Intel Xeon, Intel Xeon 6975P-C, Intel Xeon Platinum 8259CL, Intel Xeon Platinum 8488C).", "PBEsol stresses of the perfect crystal, for its volume, in our DFT code (3 atoms): 7 s on 8 vCPUs (AMD EPYC).", "PBEsol search for lower electronic states in our DFT code, 4 runs (81 to 82 atoms): 207 to 253 s each on 16 vCPUs (AMD EPYC 9755, Intel Xeon).", "RPBE stresses of the perfect crystal, for its volume, in our DFT code (3 atoms): 8 s on 8 vCPUs (AMD EPYC).", "RPBE search for lower electronic states in our DFT code, 4 runs (81 to 82 atoms): 210 to 691 s each on 16 vCPUs (Intel Xeon).", "r²SCAN relaxation in our DFT code, 5 runs (192 to 193 atoms): 96 to 278 s each on 16 vCPUs (AMD EPYC, Intel Xeon, Intel Xeon Platinum 8488C).", "r²SCAN residual resistivity in our DFT code, 11 runs (81 to 193 atoms): 48 to 560 s each on 16 vCPUs (AMD EPYC, AMD EPYC 9755, Intel Xeon, Intel Xeon 6975P-C, Intel Xeon Platinum 8375C, Intel Xeon Platinum 8488C).", "PBEsol residual resistivity in our DFT code, 4 runs (192 to 193 atoms): 145 to 783 s each on 16 vCPUs (AMD EPYC, AMD EPYC 9R45, Intel Xeon, Intel Xeon Platinum 8375C).", "RPBE residual resistivity in our DFT code, 4 runs (192 to 193 atoms): 172 to 336 s each on 16 vCPUs (AMD EPYC, Intel Xeon 6975P-C).", "LAK stresses of the perfect crystal, for its volume, in our DFT code (3 atoms): 12 s on 8 vCPUs (AMD EPYC).", "LAK residual resistivity in our DFT code, 4 runs (192 to 193 atoms): 420 to 563 s each on 16 vCPUs (AMD EPYC, Intel Xeon 6975P-C, Intel Xeon Platinum 8259CL).", "r²SCAN+SOC residual resistivity in our DFT code, 4 runs (81 to 82 atoms): 330 to 808 s each on 16 vCPUs (AMD EPYC, Intel Xeon, Intel Xeon 6975P-C).", "r²SCAN single point on the perfect supercell in our DFT code, 2 runs (81 to 192 atoms): 10 to 18 s each on 16 vCPUs (AMD EPYC).", "PBEsol single point on the perfect supercell in our DFT code (192 atoms): 19 s on 16 vCPUs (AMD EPYC).", "RPBE single point on the perfect supercell in our DFT code (192 atoms): 17 s on 16 vCPUs (AMD EPYC).", "r²SCAN stresses of the perfect crystal, for its volume, in our DFT code (3 atoms): 13 s on 8 vCPUs (AMD EPYC)."]}